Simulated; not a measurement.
{"title": "an adsorbed TiCl₃ taking Cl from the terrace, and leaving as TiCl₄, on Ti(0001) with 6 Cl on the cell's terrace", "sort": "a metal adatom's uptake of a ligand, and its desorption", "process": "chemical etching, by neutral molecules or atoms in a vacuum, with no ions, light or solvent", "equation": "*TiCl₃ + *Cl → TiCl₄(g)", "notation": "A star marks an atom or group that is bound to the metal, and (g) one molecule in the gas. The adatom is written with every ligand that touches it, whether or not that also touches the terrace.", "surface": "Ti(0001), with one Ti adatom as *TiCl₃, and 6 further Cl on the terrace in each cell (5.1 per nm²). A learned potential relaxed 240 arrangements, and DFT 3 of the lowest that have just those ligands on the adatom, a further Cl near it and a whole terrace. The lowest that kept those ligands and the terrace in DFT began the search for paths. But the energies count from a form that r²SCAN+rVV10 puts about 0.07 eV lower. It came from a later check, which compared the minima that DFT had already met with any new ones that a learned potential proposed and DFT relaxed, with the further Cl at any distance. Another may be lower still.", "series": [{"series": "A metal's adatom takes a ligand from the terrace and desorbs (the element that it takes: Cl; the atoms of that element that it already has: 3; its other ligands, which are O atoms: 0; the atoms of that element on the cell's terrace: 6)", "what_changes": "the metal and its face", "here": "Ti on Ti(0001)"}, {"series": "A metal's adatom takes a ligand from the terrace and desorbs (the metal and its face: Ti on Ti(0001); the element that it takes: Cl; its other ligands, which are O atoms: 0; the atoms of that element on the cell's terrace: 6)", "what_changes": "the atoms of that element that it already has", "here": 3}, {"series": "A metal's adatom takes a ligand from the terrace and desorbs (the metal and its face: Ti on Ti(0001); the element that it takes: Cl; the atoms of that element that it already has: 3; its other ligands, which are O atoms: 0)", "what_changes": "the atoms of that element on the cell's terrace", "here": 6}], "method": {"slab": "The slab was cut from the bulk crystal, with 4 atomic layers. The lowest 2 are held at the bulk's places. For this record DFT relaxed all but the 32 held atoms of the slab's 74 (Ti₆₅Cl₉), in a periodic cell of 11.71 by 11.71 Å at 120° (1.19 nm²) that is 22.5 Å high.", "dft": "Plane-wave PAW DFT, with a cutoff of 510 eV (around which the plane waves fade out), a 3×3 mesh of k-points centred on Γ, Gaussian smearing of 0.2 eV and a dipole correction. Each gas is one molecule in a box, at the same cutoff. Structures were converged on r²SCAN+rVV10's own forces, to 0.03 eV/Å unless a doubt says otherwise, by our optimiser, in which a learned potential only chooses the next point. Each energy is then a single point with a search for lower electronic states, magnetic ones included. That search keeps the metal's magnetic order.", "search": "Paths were searched with the potential PET-MAD (PET-MAD-S 1.6, learned from r²SCAN without spin), with D3(BJ) added. From 6 choices of reacting atoms it relaxed 320 poses with the bonds half made, tried to climb from 0 of them to saddles, and drove the bonds from 88 other starts, and found 10 paths, repeats included. The choices were of these sorts: with Cl pulled along the terrace; with Cl pulled off the terrace. One of the lowest paths was then tried in DFT. Each saddle has a negative curvature in DFT, and was followed down on both sides. A lower path, or another reaction altogether, may exist. Beside those counts, a second search from 42 new starts, with another learned potential, offered DFT no further path. A further search with the first potential set a terrace's Cl down all around the group, and pulled it in from 8 places where it came to rest. That gave no path, or none that looked clearly better, for DFT to follow. The path from those searches leaves out a move of over 1 Å on the terrace. So a learned potential tried 182 hops, turns and uptakes, in search of a whole route, with any minima that the terrace's symmetry or an exchange of like atoms relates taken as one. DFT sized 1 route, by a few steps of relaxation at new minima, and across the proposed modes of new saddles. The record gives the best that DFT then followed, with each saddle converged and followed down on both sides. Not every saddle's vibrations were calculated, and at those without, only a few directions were tested for a second negative curvature.", "zero_point_terms": "They are harmonic, from the vibrations of 9 atoms at and around the reacting bonds, with all the others held.", "warnings": "The optimiser's points go through the program's interface for dynamics, which can warn of a trajectory's energy whenever the search jumps to an unrelated structure. A real change of electronic state at a given structure shows against its single point, and is then listed as a doubt."}, "known_errors": ["This sort of step hasn't been checked against measurements. In a related check of 14 measured bonds of H, O, Cl and I atoms to metals, r²SCAN+rVV10 overbound by a mean 12% (28% in the four with a halogen), where RPBE erred by 5%.", "In 25 such steps whose site and path were searched again, from other seeds and harder, the barrier moved by a mean 0.09 eV (16%). It fell by 0.1 to 0.2 eV in four, and rose by 0.1 to 0.5 eV in six. ", "Energies are electronic ones, extrapolated to no smearing, with no zero-point, thermal or entropy terms and no spin–orbit coupling. They hold for this slab and coverage, and the slab's size wasn't varied for this case.", "The adatom stands for one that a step edge, an ion or earlier etching has supplied, and the cost of making it isn't included. Real metals often etch through a thicker reacted layer, or as dimers and trimers, which weren't calculated."], "reacting_bonds": {"mechanism_searched": "The adatom binds one more Cl, which may also stay bound to the terrace. The path ends at the adsorbed TiCl₄, if that has a minimum, and the desorption is then given only as an energy.", "bonds_to_form": ["Ti65–Cl69"], "bonds_free_to_break_or_stay": ["Ti60–Cl69", "Ti61–Cl69", "Ti64–Cl69"]}, "outcome": "Three saddles were found on the path. The step's largest rise is from the surface before the step to the products apart. At the path's end the new ligand is on 3 terrace atoms.", "values": [{"quantity": "barrier", "definition": "The energy of saddle 3 less that of the surface before the step. It's the path's largest rise from a minimum to a later saddle.", "eV": {"r²SCAN+rVV10": 0.43, "rev-vdW-DF2": 0.45, "RPBE": 0.51}, "agreement": "The slab's 2 methods with dispersion span 0.02 eV, or 5% of r²SCAN+rVV10's value.", "zero_point_term_to_add_eV": {"r²SCAN+rVV10": -0.03}}, {"quantity": "reverse barrier", "definition": "The energy of saddle 3 less that of the path's end. It's the largest such rise on the way back from the path's end, from a minimum that has the new bond, and before any clearly lower one that lacks it.", "eV": {"r²SCAN+rVV10": 0.05, "rev-vdW-DF2": 0.01, "RPBE": -0.05}, "agreement": "The slab's 2 methods with dispersion span 0.04 eV. RPBE, without dispersion, has the opposite sign to r²SCAN+rVV10.", "zero_point_term_to_add_eV": {"r²SCAN+rVV10": -0.01}}, {"quantity": "largest rise", "definition": "Each method's own largest rise from one state to a later one, between the reactants and the products, among the states that it calculated. In r²SCAN+rVV10 it's from the surface before the step to the products apart.", "eV": {"r²SCAN+rVV10": 5.46, "rev-vdW-DF2": 5.46, "RPBE": 3.21}, "agreement": "The slab's 2 methods with dispersion span 0.00 eV, or 0% of r²SCAN+rVV10's value.", "zero_point_term_to_add_eV": {"r²SCAN+rVV10": -0.03}}, {"quantity": "reaction energy", "definition": "The energy of the products apart less that of the surface before the step. It's negative where the step releases energy. The surface after is the lowest of 4 relaxed forms.", "eV": {"r²SCAN+rVV10": 5.46, "rev-vdW-DF2": 5.46, "RPBE": 3.21}, "zero_point_term_to_add_eV": {"r²SCAN+rVV10": -0.03}}, {"quantity": "reaction energy before anything leaves", "definition": "The energy of the path's end less that of the surface before the step. The path's end may not be the adsorbed product's lowest form.", "eV": {"r²SCAN+rVV10": 0.37, "rev-vdW-DF2": 0.45, "RPBE": 0.56}, "zero_point_term_to_add_eV": {"r²SCAN+rVV10": -0.02}}, {"quantity": "desorption energy of what leaves", "definition": "The energy of the products apart less that of the path's end. It includes the surface's relaxation afterwards, and no barrier to it was searched for. The path's end may not be the adsorbed product's lowest form.", "eV": {"r²SCAN+rVV10": 5.09, "rev-vdW-DF2": 5.02, "RPBE": 2.65}, "zero_point_term_to_add_eV": {"r²SCAN+rVV10": -0.02}}, {"quantity": "reaction energy to the lowest adsorbed product found", "definition": "The energy of the lowest adsorbed product found, less that of the surface before the step. It came from a later check, which compared the minima that DFT had already met with any new ones that a learned potential proposed and DFT relaxed. No path to it is given. In it the adatom is on 3 terrace atoms, and has Cl at 2.57 Å (on 2 terrace atoms), Cl at 2.61 Å (on 3 terrace atoms), Cl at 2.67 Å (on 3 terrace atoms) and Cl at 2.82 Å (on 3 terrace atoms).", "eV": {"r²SCAN+rVV10": 0.28, "rev-vdW-DF2": 0.43}}, {"quantity": "desorption energy from the lowest adsorbed product found", "definition": "The energy of the products apart less that of this adsorbed product. No barrier to it was searched for.", "eV": {"r²SCAN+rVV10": 5.18, "rev-vdW-DF2": 5.04, "RPBE": 2.67}}], "rate_constants": {"about": "log₁₀ of rates in s⁻¹ over one saddle at one site, by harmonic transition-state theory. Each takes its method's energies, and r²SCAN+rVV10's quantum vibrations of the atoms that the zero-point terms cover, with those under 50 cm⁻¹ raised to that. The spread is that of the methods with dispersion. It isn't the whole error, since tunnelling, other paths, anharmonic motion and the other atoms' entropy are left out. None is given where a barrier is too low for the theory, or from a molecule that the method binds by under 3kT. They haven't been checked against measurements, and aren't rates of growth or etching.", "tables": [{"of": "From the surface before the step over saddle 3. The products lie above this saddle, so the whole step can be far slower.", "rates": [{"celsius": 25, "log10_per_second": {"r²SCAN+rVV10": 6.0, "rev-vdW-DF2": 5.5, "RPBE": 4.5}, "spread_in_decades": 0.5}, {"celsius": 250, "log10_per_second": {"r²SCAN+rVV10": 9.0, "rev-vdW-DF2": 8.8, "RPBE": 8.2}, "spread_in_decades": 0.2}, {"celsius": 600, "log10_per_second": {"r²SCAN+rVV10": 10.7, "rev-vdW-DF2": 10.5, "RPBE": 10.2}, "spread_in_decades": 0.2}]}, {"of": "Backwards from the path's end over saddle 3.", "rates": [{"celsius": 25, "log10_per_second": {"r²SCAN+rVV10": 11.8, "rev-vdW-DF2": null, "RPBE": null}}]}]}, "notes": ["In the surface after the step the other adsorbed Cl atoms are in the lowest arrangement that was relaxed for this record, so the energies to the gas include their rearranging.", "rev-vdW-DF2's values are less sure, since the program warned of the surface before the step, the surface after the step, saddle 1, saddle 2, saddle 3 and the path's end (unconfirmed state).", "In rev-vdW-DF2 the atoms' moments differ much from r²SCAN+rVV10's in the surface before the step, the surface after the step, saddle 1, saddle 2, saddle 3 and the path's end.", "In RPBE the atoms' moments differ much from r²SCAN+rVV10's in the surface before the step, the surface after the step, saddle 1, saddle 2, saddle 3 and the path's end."], "states": {"about": "All of these are r²SCAN+rVV10's, unless a key names another method. An atom's number is its place in the cell, and a bonded neighbour is any atom within about 1.3 times the sum of the covalent radii, which at a saddle can be a mere contact. Energies count from the surface before the step, with any arriving gas far away. An imaginary wavenumber is from DFT's curvature along a direction that the optimiser's model gave, so its size is a lower limit. Bader's charges are left out where their basins were doubtful, and on a slab with covalent bonds between like atoms, where their signs can mislead. Löwdin's are on another scale, and are too positive by the electrons that their orbitals miss, as their mean shows. Atoms' moments are Hirshfeld's. Where a molecule has no bound empty level, its LUMO is a state of its box. A d band's centre is taken from 10 eV below the Fermi level to 5 eV above. The dipole is the whole cell's, and is positive where its positive end is on top.", "in_order": [{"state": "the surface before the step", "is": "a minimum", "energy_eV": 0.0, "lengths_Å": {"Ti65–Cl69": 4.29, "Ti60–Cl69": 2.56, "Ti61–Cl69": 2.43, "Ti64–Cl69": 3.86}, "bonded_neighbours_Å": {"Ti60": "Cl67 2.55, Cl69 2.56, 10 Ti at 2.77 to 3.11", "Ti61": "Cl69 2.43, Cl70 2.54, 9 Ti at 2.82 to 3.08", "Ti64": "Cl70 2.52, Cl66 2.69, 10 Ti at 2.81 to 3.26", "Ti65": "Ti59 2.39, Ti60 3.11, Ti54 3.19, Ti55 3.20, Ti64 3.26, Ti63 3.42, Cl66 2.40, Cl68 2.46, Cl67 2.61", "Cl69": "Ti61 2.43, Ti57 2.46, Ti60 2.56"}, "loewdin_charges_e": {"Ti60": 0.34, "Ti61": 0.4, "Ti64": 0.37, "Ti65": 0.6, "Cl69": -0.3, "mean of all atoms": 0.15}, "moments_muB": {"cell": 14.71, "Ti60": -0.15, "Ti61": -0.44, "Ti64": -0.73, "Ti65": 0.91, "Cl69": -0.02}, "work_function_eV": 4.05, "d_band_centres_from_the_fermi_level_eV": {"Ti60": 0.92, "Ti61": 0.78, "Ti64": 0.92, "Ti65": 0.83}, "cell's_moment_by_method_muB": {"r²SCAN+rVV10": 14.7, "rev-vdW-DF2": 8.8, "RPBE": 14.7}, "dipole_e_Å": 0.04}, {"state": "the path's start", "is": "a minimum", "energy_eV": 0.0, "lengths_Å": {"Ti65–Cl69": 4.29, "Ti60–Cl69": 2.56, "Ti61–Cl69": 2.43, "Ti64–Cl69": 3.86}}, {"state": "saddle 1", "is": "a saddle", "energy_eV": 0.42, "lengths_Å": {"Ti65–Cl69": 4.15, "Ti60–Cl69": 2.48, "Ti61–Cl69": 2.44, "Ti64–Cl69": 3.39}, "angles_deg": {"Ti60–Cl69–Ti65": 50, "Ti61–Cl69–Ti65": 108, "Ti64–Cl69–Ti65": 52}, "imaginary_wavenumber_per_cm": 53, "bonded_neighbours_Å": {"Ti60": "Cl69 2.48, Cl67 2.61, 10 Ti at 2.75 to 3.19", "Ti61": "Cl69 2.44, Cl74 2.58, 9 Ti at 2.76 to 3.07", "Ti64": "Cl70 2.52, Cl66 2.70, 10 Ti at 2.68 to 3.35", "Ti65": "Ti59 2.35, Ti55 3.03, Ti54 3.14, Ti60 3.19, Ti64 3.35, Ti58 3.42, Cl68 2.44, Cl66 2.47, Cl67 2.48", "Cl69": "Ti61 2.44, Ti60 2.48, Ti57 2.63"}, "loewdin_charges_e": {"Ti60": 0.33, "Ti61": 0.35, "Ti64": 0.38, "Ti65": 0.6, "Cl69": -0.33, "mean of all atoms": 0.15}, "moments_muB": {"cell": 14.23, "Ti60": -0.34, "Ti61": -0.63, "Ti64": -0.62, "Ti65": 0.78, "Cl69": -0.04}, "work_function_eV": 3.95, "dipole_e_Å": 0.1, "other_bonds_since_the_reactants": "Ti52–Cl70, Ti58–Cl68 and Ti61–Cl74 formed, and Ti51–Cl74 and Ti61–Cl70 parted"}, {"state": "intermediate 1", "is": "a minimum", "energy_eV": 0.35, "lengths_Å": {"Ti65–Cl69": 3.59, "Ti60–Cl69": 2.51, "Ti61–Cl69": 2.46, "Ti64–Cl69": 2.58}, "other_bonds_since_the_reactants": "Ti52–Cl70, Ti58–Cl68 and Ti61–Cl74 formed, and Ti51–Cl74, Ti57–Cl69 and Ti61–Cl70 parted"}, {"state": "saddle 2", "is": "a saddle", "energy_eV": 0.42, "lengths_Å": {"Ti65–Cl69": 3.73, "Ti60–Cl69": 2.5, "Ti61–Cl69": 2.47, "Ti64–Cl69": 2.56}, "angles_deg": {"Ti60–Cl69–Ti65": 59, "Ti61–Cl69–Ti65": 123, "Ti64–Cl69–Ti65": 63}, "imaginary_wavenumber_per_cm": 58, "bonded_neighbours_Å": {"Ti60": "Cl69 2.50, Cl67 2.57, 10 Ti at 2.75 to 3.23", "Ti61": "Cl69 2.47, Cl74 2.54, 9 Ti at 2.76 to 3.13", "Ti64": "Cl69 2.56, Cl70 2.65, Cl66 2.72, 9 Ti at 2.78 to 3.11", "Ti65": "Ti59 2.33, Ti55 3.07, Ti54 3.09, Ti60 3.23, Ti58 3.33, Cl66 2.49, Cl68 2.53, Cl67 2.56", "Cl69": "Ti61 2.47, Ti60 2.50, Ti64 2.56"}, "loewdin_charges_e": {"Ti60": 0.33, "Ti61": 0.34, "Ti64": 0.45, "Ti65": 0.6, "Cl69": -0.33, "mean of all atoms": 0.15}, "moments_muB": {"cell": 13.47, "Ti60": -0.45, "Ti61": -0.63, "Ti64": -0.94, "Ti65": 0.92, "Cl69": -0.06}, "work_function_eV": 3.92, "dipole_e_Å": 0.12, "other_bonds_since_the_reactants": "Ti52–Cl70, Ti58–Cl68 and Ti61–Cl74 formed, and Ti51–Cl74, Ti57–Cl69 and Ti61–Cl70 parted"}, {"state": "intermediate 2", "is": "a minimum", "energy_eV": 0.34, "lengths_Å": {"Ti65–Cl69": 3.76, "Ti60–Cl69": 2.5, "Ti61–Cl69": 2.46, "Ti64–Cl69": 2.56}, "other_bonds_since_the_reactants": "Ti52–Cl70, Ti53–Cl68, Ti53–Cl70, Ti58–Cl68 and Ti61–Cl74 formed, and Ti51–Cl74, Ti57–Cl69, Ti61–Cl70 and Ti64–Cl70 parted"}, {"state": "saddle 3", "is": "a saddle", "energy_eV": 0.43, "lengths_Å": {"Ti65–Cl69": 3.09, "Ti60–Cl69": 2.52, "Ti61–Cl69": 2.51, "Ti64–Cl69": 2.55}, "angles_deg": {"Ti60–Cl69–Ti65": 66, "Ti61–Cl69–Ti65": 128, "Ti64–Cl69–Ti65": 66}, "imaginary_wavenumber_per_cm": 52, "bonded_neighbours_Å": {"Ti60": "Cl69 2.52, Cl67 2.62, 10 Ti at 2.78 to 3.14", "Ti61": "Cl74 2.51, Cl69 2.51, 9 Ti at 2.79 to 3.08", "Ti64": "Cl69 2.55, Cl66 2.70, 10 Ti at 2.80 to 3.12", "Ti65": "Ti59 2.37, Ti60 3.07, Ti64 3.12, Ti55 3.26, Ti63 3.38, Ti54 3.38, Cl68 2.49, Cl66 2.50, Cl67 2.60", "Cl69": "Ti61 2.51, Ti60 2.52, Ti64 2.55"}, "loewdin_charges_e": {"Ti60": 0.31, "Ti61": 0.34, "Ti64": 0.34, "Ti65": 0.59, "Cl69": -0.32, "mean of all atoms": 0.15}, "moments_muB": {"cell": 14.73, "Ti60": -0.15, "Ti61": -0.59, "Ti64": -0.48, "Ti65": 1.1, "Cl69": -0.04}, "work_function_eV": 3.92, "dipole_e_Å": 0.12, "other_bonds_since_the_reactants": "Ti52–Cl70, Ti53–Cl70, Ti58–Cl68 and Ti61–Cl74 formed, and Ti51–Cl74, Ti57–Cl69, Ti61–Cl70 and Ti64–Cl70 parted"}, {"state": "the path's end", "is": "a minimum", "energy_eV": 0.37, "lengths_Å": {"Ti65–Cl69": 2.72, "Ti60–Cl69": 2.53, "Ti61–Cl69": 2.58, "Ti64–Cl69": 2.54}, "bonded_neighbours_Å": {"Ti60": "Cl69 2.53, Cl67 2.62, 10 Ti at 2.78 to 3.08", "Ti61": "Cl74 2.50, Cl69 2.58, 9 Ti at 2.80 to 3.06", "Ti64": "Cl69 2.54, Cl66 2.60, 10 Ti at 2.78 to 3.05", "Ti65": "Ti59 2.37, Ti64 2.99, Ti60 3.00, Ti55 3.35, Ti63 3.38, Cl68 2.54, Cl67 2.63, Cl66 2.66, Cl69 2.72", "Cl69": "Ti60 2.53, Ti64 2.54, Ti61 2.58, Ti65 2.72"}, "loewdin_charges_e": {"Ti60": 0.31, "Ti61": 0.34, "Ti64": 0.31, "Ti65": 0.57, "Cl69": -0.31, "mean of all atoms": 0.15}, "moments_muB": {"cell": 15.5, "Ti60": -0.16, "Ti61": -0.64, "Ti64": -0.21, "Ti65": 1.22, "Cl69": -0.04}, "work_function_eV": 3.9, "dipole_e_Å": 0.13, "other_bonds_since_the_reactants": "Ti52–Cl66, Ti52–Cl70, Ti53–Cl70, Ti58–Cl68 and Ti61–Cl74 formed, and Ti51–Cl74, Ti57–Cl69, Ti61–Cl70 and Ti64–Cl70 parted"}, {"state": "the surface after the step", "is": "a minimum", "bonded_neighbours_Å": {"Ti60": "Cl72 2.46, 9 Ti at 2.75 to 3.01", "Ti61": "Cl71 2.55, Cl73 2.55, 9 Ti at 2.83 to 3.01", "Ti64": "Cl71 2.46, 9 Ti at 2.75 to 3.01"}, "loewdin_charges_e": {"Ti60": 0.27, "Ti61": 0.36, "Ti64": 0.26, "mean of all atoms": 0.16}, "moments_muB": {"cell": 6.99, "Ti60": -0.89, "Ti61": -0.93, "Ti64": -0.89}, "work_function_eV": 4.06, "cell's_moment_by_method_muB": {"r²SCAN+rVV10": 7.0, "rev-vdW-DF2": 9.0, "RPBE": 7.3}, "dipole_e_Å": 0.01}, {"state": "the leaving gas", "is": "a molecule of TiCl₄", "lengths_Å": {"Ti65–Cl69": 2.17}, "bonded_neighbours_Å": {"Ti65": "Cl67 2.17, Cl68 2.17, Cl66 2.17, Cl69 2.17", "Cl69": "Ti65 2.17"}, "bader_charges_e": {"Ti65": 2.03, "Cl69": -0.51}, "loewdin_charges_e": {"Ti65": 1.12, "Cl69": -0.24, "mean of all atoms": 0.03}, "homo_lumo_gap_eV": {"r²SCAN+rVV10": 4.07}}]}, "structures": {"about": "Positions in Å of the reacting groups and the atoms that hold them, with the vacuum along +z. The minima and saddles are r²SCAN+rVV10's. The slab is periodic in its plane, so two bonded atoms may be printed a cell apart.", "the path's start": "Ti52 8.73 8.34 12.89; Ti54 2.95 3.52 13.32; Ti55 1.60 5.87 12.82; Ti56 -0.04 8.38 13.16; Ti57 1.43 11.07 13.13; Ti58 5.59 3.42 12.88; Ti59 4.34 5.90 12.41; Ti60 3.02 8.44 13.04; Ti61 4.48 10.98 13.08; Ti63 7.10 5.80 13.15; Ti64 5.87 8.33 13.16; Ti65 4.11 6.11 14.78; Cl66 6.33 6.83 15.34; Cl67 1.76 7.22 14.89; Cl68 3.08 4.05 15.65; Cl69 2.98 10.25 14.85", "saddle 1": "Ti52 8.62 8.34 12.97; Ti54 2.94 3.45 13.04; Ti55 1.55 5.83 12.85; Ti56 -0.06 8.40 13.12; Ti57 1.51 11.04 13.17; Ti58 5.72 3.51 13.06; Ti59 4.34 5.98 12.40; Ti60 2.95 8.37 12.96; Ti61 4.53 11.00 12.94; Ti63 7.08 5.93 13.22; Ti64 5.85 8.30 13.36; Ti65 3.94 5.91 14.72; Cl66 6.18 6.63 15.45; Cl67 1.80 7.15 14.95; Cl68 4.14 3.53 15.21; Cl69 3.30 10.00 14.80", "saddle 2": "Ti52 8.72 8.35 12.90; Ti54 2.85 3.49 12.93; Ti55 1.53 5.82 12.86; Ti56 0.03 8.39 13.18; Ti57 1.39 11.08 13.11; Ti58 5.71 3.46 12.99; Ti59 4.38 5.95 12.39; Ti60 3.02 8.35 12.99; Ti61 4.51 10.95 12.93; Ti63 7.15 5.87 13.17; Ti64 5.88 8.33 13.37; Ti65 4.01 5.77 14.67; Cl66 6.24 6.58 15.42; Cl67 1.87 7.14 14.95; Cl68 4.12 3.27 15.04; Cl69 4.18 9.49 14.89", "saddle 3": "Ti52 8.72 8.37 13.04; Ti54 2.96 3.53 13.11; Ti55 1.57 5.82 12.86; Ti56 0.04 8.37 13.17; Ti57 1.43 11.09 13.10; Ti58 5.67 3.48 13.05; Ti59 4.36 5.98 12.39; Ti60 2.96 8.36 12.93; Ti61 4.49 10.92 12.97; Ti63 7.13 5.88 13.08; Ti64 5.79 8.34 13.09; Ti65 4.21 6.21 14.73; Cl66 6.56 6.91 15.26; Cl67 1.79 7.15 14.94; Cl68 4.06 3.79 15.28; Cl69 4.25 9.30 14.88", "the path's end": "Ti52 8.70 8.36 13.16; Ti54 3.00 3.52 13.16; Ti55 1.60 5.82 12.87; Ti56 0.02 8.36 13.16; Ti57 1.43 11.07 13.09; Ti58 5.70 3.47 13.08; Ti59 4.38 6.00 12.38; Ti60 2.93 8.39 12.91; Ti61 4.46 10.89 12.98; Ti63 7.15 5.83 12.96; Ti64 5.80 8.37 12.97; Ti65 4.33 6.44 14.71; Cl66 6.87 7.16 15.00; Cl67 1.80 7.15 14.92; Cl68 4.13 3.98 15.30; Cl69 4.32 9.15 14.88"}, "notes_on_the_results": {"doubts": ["This slab's lowest state is magnetic in r²SCAN+rVV10, and more weakly so in RPBE, which wasn't checked against a measurement."]}, "run_times": ["search for an adatom's site with the learned potential PET-MAD and D3(BJ), 2 runs (74 atoms): 475 to 499 s each on 16 vCPUs (AMD EPYC).", "r²SCAN+rVV10 relaxation, with the learned potential PET-MAD choosing the steps, 15 runs (69 to 74 atoms): 370 to 2,002 s each on 32 vCPUs (AMD EPYC, AMD EPYC 9755, Intel Xeon, Intel Xeon 6975P-C).", "r²SCAN+rVV10 single point, with a search for lower electronic states, 23 runs (69 to 74 atoms): 229 to 868 s each on 32 vCPUs (AMD EPYC, AMD EPYC 9755, Intel Xeon, Intel Xeon 6975P-C).", "r²SCAN+rVV10 relaxations of a molecule in the DFT code, from several shapes and spins (5 atoms): 107 s on 8 vCPUs (AMD EPYC).", "starts for a second search with the learned potential PET-MAD and D3(BJ), 2 runs (74 atoms): 190 to 364 s each on 8 vCPUs (AMD EPYC, Intel Xeon).", "searches for saddles and their ends with a learned potential, and not DFT, 7 runs (74 atoms): 16 to 68 s each on one shared H100.", "search for the step's paths with the learned potential PET-MAD and D3(BJ), 2 runs (74 atoms): 838 to 2,921 s each on 16 vCPUs (AMD EPYC, Intel Xeon).", "r²SCAN+rVV10 search for saddles and their ends in the DFT code, with the learned potential PET-MAD choosing the steps, 2 runs (74 atoms): 2,894 to 22,746 s each on 32 vCPUs (AMD EPYC 9755, Intel Xeon).", "relaxations with the learned potential PET-MAD and D3(BJ) (69 atoms): 331 s on 8 vCPUs (AMD EPYC).", "r²SCAN+rVV10 relaxation of a molecule in the DFT code, with the learned potential PET-MAD choosing the steps, 2 runs (5 atoms): 20 to 37 s each on 8 vCPUs (AMD EPYC, Intel Xeon).", "r²SCAN+rVV10 single point of a molecule in the DFT code, with a search for lower electronic states, 2 runs (5 atoms): 44 to 45 s each on 8 vCPUs (Intel Xeon).", "rev-vdW-DF2 single point of a molecule in the DFT code, with a search for lower electronic states (5 atoms): 64 s on 8 vCPUs (Intel Xeon).", "RPBE single point of a molecule in the DFT code, with a search for lower electronic states (5 atoms): 17 s on 8 vCPUs (Intel Xeon).", "rev-vdW-DF2 single point, with a search for lower electronic states, 2 runs (74 atoms): 519 to 825 s each on 32 vCPUs (AMD EPYC 9755, Intel Xeon 6975P-C).", "RPBE single point, with a search for lower electronic states, 2 runs (74 atoms): 325 to 741 s each on 32 vCPUs (AMD EPYC 9755, Intel Xeon 6975P-C).", "rev-vdW-DF2 single points on 3 structures in the DFT code, with a search for lower electronic states (74 atoms): 3,171 s on 32 vCPUs (AMD EPYC 9755).", "RPBE single points on 3 structures in the DFT code, with a search for lower electronic states (74 atoms): 990 s on 32 vCPUs (AMD EPYC 9755).", "r²SCAN+rVV10 force constants by finite differences in the DFT code, 7 runs (69 to 74 atoms): 1,658 to 4,040 s each on 32 vCPUs (AMD EPYC 9755, Intel Xeon, Intel Xeon 6975P-C, Intel Xeon Platinum 8488C).", "r²SCAN+rVV10 force constants by finite differences in the DFT code (5 atoms): 159 s on 8 vCPUs (Intel Xeon).", "search for paths from an adatom's other sides with the learned potential PET-MAD and D3(BJ) (74 atoms): 1,272 s on 16 vCPUs (Intel Xeon).", "relaxations with a learned potential, and not DFT (74 atoms): 1 s on one shared H100.", "r²SCAN+rVV10 rough relaxation of a proposed saddle across its mode in the DFT code, with the learned potential PET-MAD choosing the steps, 3 runs (74 atoms): 702 to 1,441 s each on 32 vCPUs (AMD EPYC 9755).", "r²SCAN+rVV10 rough relaxation of a proposed minimum in the DFT code, with the learned potential PET-MAD choosing the steps, 2 runs (74 atoms): 679 to 972 s each on 32 vCPUs (AMD EPYC 9755).", "rev-vdW-DF2 single points on 5 structures in the DFT code, with a search for lower electronic states (74 atoms): 3,931 s on 32 vCPUs (Intel Xeon 6975P-C).", "RPBE single points on 5 structures in the DFT code, with a search for lower electronic states (74 atoms): 2,041 s on 32 vCPUs (AMD EPYC 9755)."]}